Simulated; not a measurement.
{"formula": "MgZnSnF6", "space_group": "P312", "property": "relaxed structure and formation energy", "method": {"name": "r²SCAN", "program": "dft", "known_error": "On oxides and halides in our tests, it missed measured formation enthalpies by 0.07 eV per atom and volumes by 1% on average. Its competing phases and elements may have used any of our builds. Put on one zero, their energies agreed within 0.13 meV per atom in nine of ten, but about one magnetic run in fifty ended in another state."}, "notes": ["A learned potential took the relaxation's first steps, and DFT finished it. No distortion of lower symmetry was looked for, except any that an order of spins or orbitals brings, so the crystal may be unstable against one.", "The values with spin–orbit coupling rest on a further run, with no atom moved. All the others leave it out.", "The hull is built from a list of measured and predicted phases of these elements, in the same method. Most of those were relaxed by a learned potential and then loosely by DFT, which in a few left the potential's cell as it was.", "Through its 6 F, Mg shares edges with 3 Zn, and corners with 6 Sn. Through its 6 F, Zn shares edges with 3 Mg, and corners with 6 Sn. Through its 6 F, Sn shares corners with 6 Mg and 6 Zn.", "The formation energy is relative to hcp Mg, hcp Zn, grey Sn and F₂ molecules.", "Our list of phases has no other structure of this formula, so none was compared.", "The gap of a halide in r²SCAN is typically 25 to 35% too narrow, by our tests."], "values": {"formation_energy_eV_per_atom": -2.886, "energy_above_hull_meV_per_atom": 58, "cohesive_energy_eV_per_atom": 4.19, "band_gap_eV": 4.05, "gap_is_direct": false, "least_direct_gap_eV": 4.37, "density_g_per_cm3": 4.32, "volume_Å3_per_atom": 13.77, "magnetic_order": "none", "formation_energy_with_spin_orbit_eV_per_atom": -2.881, "band_gap_with_spin_orbit_eV": 4.02, "least_direct_gap_with_spin_orbit_eV": 4.34, "dimensions_of_bonding": 3, "is_polar": false, "nearest_neighbours_Å": {"Mg–F": 1.99, "Zn–F": 2.03, "Sn–F": 2.42}, "neighbours": {"Mg": "6 F at 1.99 Å [MgF₆ octahedron, angles 82 to 93°]", "Zn": "6 F at 2.03 Å [ZnF₆ octahedron, angles 80 to 94°]", "Sn": "6 F at 2.42 Å [SnF₆ octahedron, angles 87 to 94°]", "F": "1 Mg at 1.99 Å, 1 Zn at 2.03 Å and 1 Sn at 2.42 Å"}, "shortest_distances_of_other_pairs_Å": {"Mg–Zn": 3.06, "Mg–Sn": 3.98, "Zn–Sn": 3.98}, "lowest_mixture_of_other_formulas": [{"formula": "MgF2", "space_group": "P4_2/mnm", "share_of_atoms": 0.333, "formation_energy_eV_per_atom": -3.835, "structure_is_from": "the Materials Project"}, {"formula": "ZnF2", "space_group": "P4_2/mnm", "share_of_atoms": 0.333, "formation_energy_eV_per_atom": -2.591, "structure_is_from": "the Materials Project"}, {"formula": "SnF2", "space_group": "Pbcn", "share_of_atoms": 0.333, "formation_energy_eV_per_atom": -2.406, "structure_is_from": "our own calculations"}], "energy_above_that_mixture_meV_per_atom": 58}, "structure": {"cell": {"a": 5.294, "c": 5.104}, "sites": [["Mg", "1a", 0, 0, 0], ["Zn", "1c", "1/3", "2/3", 0], ["Sn", "1f", "2/3", "1/3", 0.5], ["F", "6l", 0.0284, 0.3273, 0.2137]], "relaxed_in": "r²SCAN", "before_relaxation": {"source": "a calculated one from the Alexandria database", "space_group": "P312", "cell": {"a": 5.387, "c": 5.149}, "sites": [["Mg", "1a", 0, 0, 0], ["Zn", "1c", "1/3", "2/3", 0], ["Sn", "1f", "2/3", "1/3", 0.5], ["F", "6l", 0.0263, 0.3263, 0.2144]]}}, "notes_on_the_results": {"notes": ["The SnF₂ in the mixture lies 4 meV per atom below a measured form, which is in space group C2/c (COD 1523455).", "No moments survive from a start with parallel spins.", "The band gap is indirect, from a point near k = (0.66, −0.33, 0.2) to A. The least direct gap lies at A. Here k is in the reciprocal axes of the conventional cell."]}, "run_times": {"relaxation_and_ground_state": ["The learned potential PET-MAD, first guess at the structure, which DFT may not use (9 atoms): 9 s on 4 vCPUs (AMD EPYC).", "r²SCAN single point, 2 runs (9 atoms): 7 s (4×4×4 k-mesh) and 10 s (81 k-points, spin-polarised) on 4 vCPUs (AMD EPYC).", "r²SCAN relaxation (9 atoms, 81 k-points, 6 steps): 11 s on 4 vCPUs (AMD EPYC).", "r²SCAN relaxation (9 atoms, 392 k-points, 2 steps): 6 s on 16 vCPUs (AMD EPYC).", "r²SCAN single point with band energies, 3 runs (9 atoms, 81 k-points): from 6 s (bands at 15 k-points) to 14 s (bands at 66 k-points) on 4 vCPUs (AMD EPYC), summing to 28 s.", "r²SCAN+SOC single point with band energies (9 atoms, 4×4×4 k-mesh, bands at 10 k-points): 16 s on 4 vCPUs (AMD EPYC).", "Together these used 7.0 vCPU-minutes."]}}